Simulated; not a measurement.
{"material": "amorphous SiO₂/largely crystalline HfO₂ with an oxide layer of 50% In and 50% Li", "family": "dipole layers between amorphous silica and largely crystalline hafnia", "design": {"dopant": "Li", "codopant": "In", "share": 50}, "added_cations_1e14_per_cm2": {"In": 3.63, "Li": 3.63}, "method": "Learned potentials made this structure. NEP89 quenched the two films, and PET-MAD relaxed them, and then, with every mass set to 25 u, melted the middle of the stack at 5000 K, held it at 3200 K for 4.5 ps, cooled it to 1400 K in 9 ps and then to 100 K, and relaxed it. r²SCAN at 500 eV (PAW, Γ point, dipole correction) then relaxed it for up to 12 steps, towards 0.12 eV/Å. Atoms tagged 0 stayed where the potentials put them, and those tagged 2 moved as one body. The undoped stacks' and crystalline oxides' values were calculated beforehand in the DFT code, with the same PAW files. A threshold shift is the vacuum step of a blank, which is the same stack with a layer of HfO₂, less this stack's.", "check_against_measurements": "This method missed its check: for six elements, differences between mean shifts were 0.32 V off, where 0.25 was allowed and predicting no change gives 0.44. That supports a large change's direction, and not its size. The other quantities are unchecked. No measured shift was compared for In. No measured shift was compared for Li.", "limits": "There is no silicon channel, gate metal or fixed charge, and the layer was put at the interface by hand. The potentials have no explicit long-range electrostatics. PET-MAD's energies favour large dipoles more than r²SCAN's do, so it probably exaggerates differences between layers. The slab's free faces can set its gap. The melt's height is fixed by an assumed volume for each oxide, which the added thickness mostly repeats.", "note": "This is one small glass. Its step scatters from glass to glass by 0.6 to 1.2 V, depending on the layer, so only the mean of many is a prediction. A state's shares are as the DFT code divides it among the atoms, and another division would give other shares.", "zero_of_the_shifts": "The blank only adds HfO₂ to HfO₂, which should shift nothing, yet its vacuum step lies 0.26 ± 0.05 V from that of the stack with no layer, for an unknown cause. So the zero of these shifts is unsure by about that much, and those from the blank were mostly more negative than the measured ones.", "threshold_shift_of_all_cells_V": {"mean": -0.662, "standard_error": 0.074, "cells": 127, "mean_from_the_stack_with_no_layer": -0.394}, "r2SCAN": {"vacuum_step_hafnia_less_silica_eV": -0.698, "slab_gap_eV": 3.611, "highest_filled_state_shares": {"O": 0.95, "Si": 0.01, "Hf": 0.02, "Li": 0.0, "In": 0.01}, "lowest_empty_state_shares": {"O": 0.56, "Si": 0.1, "Hf": 0.03, "Li": 0.01, "In": 0.3}, "threshold_shift_V": -0.671, "largest_force_left_eV_per_angstrom": 0.089, "dopants": {"In": {"effective_coordination_number": 4.74, "oxygen_bond_angstrom": 2.121, "share_of_its_oxygens_on_Si": 0.75, "share_of_its_oxygens_on_Hf": 0.31}, "Li": {"effective_coordination_number": 3.34, "oxygen_bond_angstrom": 2.006, "share_of_its_oxygens_on_Si": 0.57, "share_of_its_oxygens_on_Hf": 0.71}}, "Si_O_Si_bridges": 37, "oxygens_on_one_Si": 21, "O_O_bonds": 0}, "structure_from_the_learned_potentials": {"cell_angstrom": [10.5, 10.5, 28.0], "elements": "O O Si O O O O Si Si O O Si O O O Si O O Si Si Si O O Si O O O Si O O Si Si O O O O O Si Si O O O Si Si O O Si O O Si O O O O O O O O O Si O Si Si O O O O Si Si O O Si Hf O O O Hf Hf O O O Hf O Hf O Hf Hf O O Hf Hf O O O O Hf O O O O Hf Hf O Hf Hf O O O O O O O O O Hf Hf Hf Hf O O O O O Hf O O Hf O O O O Hf O O O Hf Hf O O O Hf O O O Li O In Li Li O O In O O In In O Li O O", "tags": "1000101110101100011011011111001100111011010100010001010111100101000010001122121211112122222221222112121221121122111212221221111111121222112212211111111111111111", "positions_angstrom": [[10.235, 2.467, 12.886], [0.514, 7.755, 7.886], [7.578, 5.099, 5.924], [5.448, 2.96, 7.278], [9.822, 0.016, 10.969], [6.96, 9.418, 5.707], [1.984, 4.061, 11.91], [9.279, 3.199, 11.81], [2.772, 0.444, 9.42], [1.35, 4.02, 5.34], [2.145, 1.397, 13.09], [0.034, 3.964, 6.324], [1.353, 1.205, 9.751], [5.106, 1.805, 12.416], [3.249, 5.728, 5.57], [6.077, 6.374, 8.178], [7.47, 6.648, 5.35], [9.674, 6.261, 9.459], [10.232, 1.147, 9.913], [3.808, 7.034, 6.334], [5.04, 5.012, 10.495], [5.881, 4.212, 11.635], [5.039, 7.69, 5.505], [9.306, 4.689, 15.908], [9.424, 4.823, 11.733], [6.956, 9.797, 10.547], [9.658, 2.611, 10.337], [5.956, 8.762, 14.613], [6.71, 7.757, 7.611], [0.316, 5.029, 7.516], [6.707, 0.501, 9.62], [4.354, 3.701, 15.517], [4.504, 6.445, 7.708], [2.979, 3.756, 7.411], [10.488, 4.471, 14.854], [3.613, 10.378, 10.645], [7.843, 6.885, 11.37], [4.164, 3.02, 8.235], [9.297, 6.311, 11.031], [8.002, 0.472, 17.286], [4.05, 3.232, 5.087], [1.668, 5.91, 9.731], [5.555, 2.891, 5.672], [0.864, 7.737, 12.934], [9.461, 0.794, 8.518], [3.743, 1.508, 8.644], [9.966, 0.881, 6.988], [6.494, 1.965, 10.167], [0.534, 10.145, 6.676], [2.902, 4.169, 5.82], [2.411, 9.718, 8.415], [6.031, 6.02, 9.726], [6.595, 4.036, 5.16], [5.61, 7.846, 15.956], [0.008, 2.388, 6.712], [7.791, 2.7, 12.274], [9.181, 9.88, 13.474], [3.85, 5.822, 11.159], [1.838, 6.544, 12.477], [0.559, 6.25, 8.527], [9.084, 4.483, 5.758], [6.278, 2.606, 11.712], [1.488, 8.949, 7.33], [4.442, 3.854, 9.56], [8.576, 0.774, 6.178], [6.12, 1.372, 5.497], [6.996, 5.216, 7.459], [7.029, 0.372, 6.433], [2.242, 5.519, 11.282], [2.605, 8.134, 6.444], [6.599, 0.377, 8.057], [6.583, 7.89, 5.987], [1.326, 3.24, 13.981], [0.67, 0.608, 18.314], [6.558, 5.599, 22.905], [1.639, 0.351, 21.099], [4.572, 4.024, 18.765], [2.75, 9.098, 21.381], [5.342, 6.053, 18.323], [9.416, 3.85, 20.9], [3.06, 2.115, 19.237], [6.422, 5.939, 16.542], [0.735, 7.51, 18.654], [9.322, 3.908, 18.672], [4.116, 2.101, 22.869], [1.812, 2.142, 17.524], [0.164, 0.348, 22.486], [4.169, 0.352, 20.905], [9.365, 2.101, 22.86], [2.753, 2.101, 21.389], [8.0, 5.598, 21.377], [9.363, 5.604, 22.856], [6.56, 9.094, 22.905], [5.422, 2.46, 15.594], [1.307, 2.099, 22.913], [5.415, 0.346, 22.49], [4.167, 3.848, 20.905], [2.87, 7.74, 17.117], [0.205, 7.585, 14.403], [6.886, 3.847, 21.098], [3.937, 7.375, 18.743], [5.413, 7.346, 22.483], [6.582, 8.007, 13.341], [5.414, 3.847, 22.491], [8.002, 2.098, 21.382], [3.029, 5.527, 19.24], [5.526, 2.106, 18.817], [1.636, 3.849, 21.099], [4.729, 9.776, 14.251], [2.825, 9.229, 19.298], [9.414, 7.348, 20.894], [6.886, 0.348, 21.095], [8.376, 5.599, 19.309], [10.031, 9.109, 17.098], [9.308, 0.314, 18.749], [0.161, 3.849, 22.488], [6.809, 9.225, 17.389], [2.75, 5.601, 21.383], [1.306, 5.602, 22.907], [9.418, 0.353, 20.898], [7.966, 5.391, 15.325], [4.164, 7.346, 20.899], [6.559, 2.095, 22.909], [4.281, 0.376, 18.725], [6.364, 4.078, 17.604], [8.416, 2.127, 19.201], [1.567, 9.102, 17.665], [8.262, 9.076, 19.182], [3.531, 3.592, 17.01], [5.542, 0.332, 17.082], [0.707, 3.569, 18.406], [0.161, 7.348, 22.48], [5.338, 8.96, 18.755], [1.633, 7.349, 21.088], [4.116, 9.097, 22.855], [8.0, 9.098, 21.375], [6.71, 2.118, 17.143], [9.85, 5.552, 17.244], [6.884, 7.348, 21.088], [1.308, 9.096, 22.905], [9.308, 7.271, 18.581], [9.365, 9.1, 22.85], [4.115, 5.602, 22.86], [5.059, 5.137, 15.367], [3.58, 3.024, 12.479], [8.755, 3.31, 16.733], [9.237, 8.77, 15.215], [6.865, 6.18, 12.859], [4.35, 0.562, 15.678], [7.833, 7.445, 17.152], [10.164, 7.546, 11.773], [0.376, 0.343, 12.751], [3.304, 3.578, 14.316], [1.652, 9.161, 12.775], [3.682, 0.058, 12.656], [8.124, 8.866, 11.998], [2.929, 0.309, 17.176], [1.408, 5.655, 18.012], [7.238, 9.54, 15.328], [1.269, 2.181, 15.656]]}, "structure_after_r2SCAN": {"cell_angstrom": [10.5, 10.5, 28.0], "elements": "O O Si O O O O Si Si O O Si O O O Si O O Si Si Si O O Si O O O Si O O Si Si O O O O O Si Si O O O Si Si O O Si O O Si O O O O O O O O O Si O Si Si O O O O Si Si O O Si Hf O O O Hf Hf O O O Hf O Hf O Hf Hf O O Hf Hf O O O O Hf O O O O Hf Hf O Hf Hf O O O O O O O O O Hf Hf Hf Hf O O O O O Hf O O Hf O O O O Hf O O O Hf Hf O O O Hf O O O Li O In Li Li O O In O O In In O Li O O", "tags": "1000101110101100011011011111001100111011010100010001010111100101000010001122121211112122222221222112121221121122111212221221111111121222112212211111111111111111", "positions_angstrom": [[10.333, 2.653, 12.869], [0.514, 7.755, 7.886], [7.578, 5.099, 5.924], [5.448, 2.96, 7.278], [9.858, 0.127, 10.997], [6.96, 9.418, 5.707], [2.075, 4.193, 11.783], [9.338, 3.31, 11.777], [2.767, 0.45, 9.407], [1.35, 4.02, 5.34], [2.268, 1.608, 13.03], [0.034, 3.964, 6.324], [1.361, 1.241, 9.706], [5.186, 1.842, 12.351], [3.249, 5.728, 5.57], [6.077, 6.374, 8.178], [7.47, 6.648, 5.35], [9.698, 6.288, 9.474], [10.246, 1.214, 9.892], [3.808, 7.034, 6.334], [5.082, 5.049, 10.468], [5.881, 4.251, 11.625], [5.039, 7.69, 5.505], [9.59, 5.247, 15.675], [9.447, 4.93, 11.724], [7.005, 9.929, 10.572], [9.712, 2.696, 10.306], [6.107, 9.196, 14.559], [6.71, 7.757, 7.611], [0.316, 5.029, 7.516], [6.74, 0.591, 9.606], [4.61, 4.228, 15.274], [4.504, 6.445, 7.708], [2.979, 3.756, 7.411], [10.718, 4.883, 14.602], [3.614, 10.389, 10.622], [7.903, 7.052, 11.386], [4.164, 3.02, 8.235], [9.334, 6.424, 11.046], [8.319, 1.064, 17.053], [4.05, 3.232, 5.087], [1.725, 5.992, 9.669], [5.555, 2.891, 5.672], [0.976, 7.889, 12.874], [9.461, 0.794, 8.518], [3.743, 1.508, 8.644], [9.966, 0.881, 6.988], [6.561, 2.076, 10.106], [0.534, 10.145, 6.676], [2.902, 4.169, 5.82], [2.411, 9.718, 8.415], [6.114, 6.026, 9.72], [6.595, 4.036, 5.16], [5.816, 8.343, 15.956], [0.008, 2.388, 6.712], [7.86, 2.776, 12.231], [9.359, 10.008, 13.45], [3.931, 5.957, 11.068], [1.952, 6.692, 12.403], [0.559, 6.25, 8.527], [9.084, 4.483, 5.758], [6.349, 2.67, 11.675], [1.488, 8.949, 7.33], [4.453, 3.893, 9.541], [8.576, 0.774, 6.178], [6.12, 1.372, 5.497], [6.996, 5.216, 7.459], [7.029, 0.372, 6.433], [2.329, 5.668, 11.202], [2.605, 8.134, 6.444], [6.599, 0.377, 8.057], [6.583, 7.89, 5.987], [1.491, 3.553, 13.826], [1.003, 1.197, 18.148], [6.91, 6.221, 22.676], [1.991, 0.973, 20.87], [4.872, 4.608, 18.546], [3.102, 9.72, 21.152], [5.687, 6.63, 18.139], [9.768, 4.472, 20.672], [3.398, 2.743, 19.02], [6.692, 6.465, 16.328], [1.076, 8.079, 18.437], [9.652, 4.513, 18.456], [4.468, 2.723, 22.641], [2.118, 2.723, 17.339], [0.516, 0.97, 22.258], [4.521, 0.974, 20.676], [9.717, 2.723, 22.632], [3.105, 2.723, 21.161], [8.352, 6.22, 21.149], [9.715, 6.226, 22.628], [6.912, 9.716, 22.677], [5.712, 3.015, 15.362], [1.659, 2.721, 22.684], [5.767, 0.967, 22.261], [4.519, 4.47, 20.677], [3.181, 8.345, 16.89], [0.369, 7.768, 14.359], [7.238, 4.468, 20.87], [4.282, 7.982, 18.5], [5.765, 7.968, 22.255], [6.69, 8.336, 13.333], [5.766, 4.469, 22.262], [8.354, 2.72, 21.154], [3.358, 6.144, 19.003], [5.856, 2.706, 18.591], [1.988, 4.471, 20.871], [4.816, 10.117, 14.226], [3.146, 9.823, 19.07], [9.766, 7.97, 20.665], [7.238, 0.969, 20.867], [8.706, 6.212, 19.067], [10.355, 9.689, 16.911], [9.629, 0.917, 18.514], [0.513, 4.471, 22.26], [7.112, 9.834, 17.22], [3.102, 6.223, 21.155], [1.658, 6.223, 22.678], [9.77, 0.975, 20.67], [8.264, 5.99, 15.089], [4.516, 7.968, 20.671], [6.911, 2.717, 22.681], [4.605, 0.984, 18.514], [6.633, 4.654, 17.349], [8.754, 2.733, 18.97], [1.892, 9.7, 17.442], [8.58, 9.674, 18.952], [3.821, 4.172, 16.78], [5.857, 0.919, 16.883], [1.033, 4.182, 18.182], [0.513, 7.97, 22.252], [5.661, 9.583, 18.592], [1.985, 7.971, 20.86], [4.468, 9.719, 22.627], [8.352, 9.72, 21.147], [7.024, 2.701, 16.905], [10.169, 6.125, 16.982], [7.236, 7.97, 20.859], [1.66, 9.718, 22.677], [9.662, 7.883, 18.374], [9.717, 9.721, 22.622], [4.467, 6.223, 22.632], [5.355, 5.657, 15.086], [3.7, 3.11, 12.377], [9.014, 3.903, 16.529], [9.382, 8.931, 15.188], [6.875, 6.504, 12.916], [4.657, 1.143, 15.458], [8.206, 8.039, 16.862], [10.258, 7.648, 11.734], [0.487, 0.547, 12.753], [3.5, 3.972, 14.138], [1.747, 9.326, 12.686], [3.71, 0.156, 12.608], [8.269, 9.052, 11.968], [3.259, 0.919, 16.971], [1.759, 6.251, 17.772], [7.39, 10.033, 15.16], [1.434, 2.585, 15.528]]}, "run_times": ["melt and quench of 2 cells with the learned potential PET-MAD, 64 runs (160 atoms): 4,083 to 8,524 s each on 4 vCPUs (AMD EPYC).", "r²SCAN relaxation, 127 runs (160 atoms): 105 to 904 s each on 16 vCPUs (AMD EPYC, Intel Xeon).", "HSE06 single point, 4 runs (160 atoms): 442 to 1,433 s each on 16 vCPUs (AMD EPYC, Intel Xeon)."]}